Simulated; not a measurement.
{"formula": "BaAu6Si2", "space_group": "P4/mmm", "property": "electric field gradients and quadrupole couplings", "method": {"name": "r²SCAN", "program": "dft", "known_error": "These runs use's own PAW data, which differ from the ground state's."}, "notes": ["The gradients are for atoms at rest. Vzz is the tensor's principal value of largest size. A coupling is the size of eQVzz/h, for the isotope's tabulated quadrupole moment Q (Stone, IAEA, INDC(NDS)-0833, 2021). A site's number counts its element's sites in the structure's order.", "Spin–orbit coupling is left out, which can move the gradients at and beside Au. In our tests it moved some heavy elements' by next to nothing, and Bi's in Bi₂Se₃ by over half."], "caution": "Some of these results are doubtful; see the notes after them.", "values": {"sites": {"Ba": {"Vzz_1e21_V_per_m2": 3.59, "asymmetry": 0.0, "isotope": "137Ba", "quadrupole_coupling_size_MHz": 20.5, "highest_NQR_line_MHz": 10.2}, "Au1": {"Vzz_1e21_V_per_m2": -64.7, "asymmetry": 0.0, "Vzz_axis": "along c (towards a neighbouring Si)", "isotope": "197Au", "quadrupole_coupling_size_MHz": 856, "highest_NQR_line_MHz": 428}, "Au2": {"Vzz_1e21_V_per_m2": -10.4, "asymmetry": 0.0, "Vzz_axis": "along c (towards a neighbouring Si)", "isotope": "197Au", "quadrupole_coupling_size_MHz": 138, "highest_NQR_line_MHz": 69.0}, "Au3": {"Vzz_1e21_V_per_m2": -26.0, "asymmetry": 0.17, "Vzz_axis": "at right angles to c", "isotope": "197Au", "quadrupole_coupling_size_MHz": 343, "highest_NQR_line_MHz": 172}, "Si": {"Vzz_1e21_V_per_m2": -1.34, "asymmetry": 0.0}}}, "structure": {"cell": {"a": 4.618, "c": 9.811}, "sites": [["Ba", "1a", 0, 0, 0], ["Au", "1c", 0.5, 0.5, 0], ["Au", "1d", 0.5, 0.5, 0.5], ["Au", "4i", 0, 0.5, 0.3269], ["Si", "2h", 0.5, 0.5, 0.2412]], "relaxed_in": "r²SCAN", "starting_structure": "a calculated one from the Alexandria database"}, "ground_state": {"method": "r²SCAN", "program": "dft", "energy_above_hull_meV_per_atom": 99, "magnetic_order": "none"}, "notes_on_the_results": {"notes": ["By Löwdin's projections in the DFT code, Au1's d orbitals hold 9.62 electrons, and dxy + dx²−y² − (dxz + dyz)/2 − dz² is +0.13, with z along the axis of Vzz; Au2's d orbitals hold 9.67 electrons, and dxy + dx²−y² − (dxz + dyz)/2 − dz² is +0.11, with z along the axis of Vzz; Au3's d orbitals hold 9.70 electrons, and dxy + dx²−y² − (dxz + dyz)/2 − dz² is +0.14, with z along the axis of Vzz. These counts move charge from anions to cations, so they compare only between sites with like neighbours, and to about 0.03 electron. A positive imbalance makes Vzz more positive, but uneven p orbitals, which aren't counted, often outweigh it.", "The gradient at Au1, Au2 and Au3 is less sure than the known error says. Those of linear gold(I) were 11 to 38% too small, and those of square-planar gold(III) up to 1.9 mm/s off, most of all where the measured one is near zero.", "At Ba and Si, a coarser mesh of k-points may change the gradient by up to a quarter, or by 0.04 × 10²¹ V/m² where it is small."]}, "run_times": {"this_property": ["r²SCAN single point with electric field gradients (9 atoms, 1,960 k-points): 71 s on 4 vCPUs (Intel Xeon).", "r²SCAN single point with electric field gradients on a coarser k-mesh as a check (9 atoms, 968 k-points): 55 s on 4 vCPUs (Intel Xeon).", "r²SCAN single point (9 atoms, 432 k-points): 46 s on 4 vCPUs (Intel Xeon).", "Together these used 11 vCPU-minutes."]}}